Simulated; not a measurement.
{"material": "amorphous SiO₂/largely crystalline HfO₂ with an oxide layer of Tm", "family": "dipole layers between amorphous silica and largely crystalline hafnia", "design": {"dopant": "Tm", "codopant": null, "share": 50}, "added_cations_1e14_per_cm2": {"Tm": 7.26}, "method": "Learned potentials made this structure. NEP89 quenched the two films, and PET-MAD relaxed them, and then, with every mass set to 25 u, melted the middle of the stack at 5000 K, held it at 3200 K for 4.5 ps, cooled it to 1400 K in 9 ps and then to 100 K, and relaxed it. r²SCAN in our DFT code at 500 eV (PAW, Γ point, dipole correction) then relaxed it for up to 12 steps, towards 0.12 eV/Å. Atoms tagged 0 stayed where the potentials put them, and those tagged 2 moved as one body. The undoped stacks' and crystalline oxides' values were calculated beforehand in our DFT code, with the same PAW files. A threshold shift is the vacuum step of a blank, which is the same stack with a layer of HfO₂, less this stack's. The learned potential is poor for open 4f shells, so it melted Lu in place of Tm, and only the DFT relaxation tells the two apart. There Tm is trivalent, with its 4f electrons held in the core, so their levels are left out of the gap.", "check_against_measurements": "This method missed its check: for six elements, differences between mean shifts were 0.32 V off, where 0.25 was allowed and predicting no change gives 0.44. That supports a large change's direction, and not its size. The other quantities are unchecked. No measured shift was compared for Tm.", "limits": "There is no silicon channel, gate metal or fixed charge, and the layer was put at the interface by hand. The potentials have no explicit long-range electrostatics. PET-MAD's energies favour large dipoles more than r²SCAN's do, so it probably exaggerates differences between layers. The slab's free faces can set its gap. The melt's height is fixed by an assumed volume for each oxide, which the added thickness mostly repeats.", "note": "This is one small glass. Its step scatters from glass to glass by 0.6 to 1.2 V, depending on the layer, so only the mean of many is a prediction. A state's shares are as our DFT code divides it among the atoms, and another division would give other shares.", "caution": "Some of these results are doubtful; see the notes after them.", "zero_of_the_shifts": "The blank only adds HfO₂ to HfO₂, which should shift nothing, yet its vacuum step lies 0.26 ± 0.05 V from that of the stack with no layer, for an unknown cause. So the zero of these shifts is unsure by about that much, and those from the blank were mostly more negative than the measured ones.", "threshold_shift_of_all_cells_V": {"mean": -0.266, "standard_error": 0.083, "cells": 126, "mean_from_the_stack_with_no_layer": -0.01}, "r2SCAN": {"vacuum_step_hafnia_less_silica_eV": -0.307, "slab_gap_eV": 4.266, "highest_filled_state_shares": {"O": 0.95, "Si": 0.0, "Hf": 0.05, "Tm": 0.0}, "lowest_empty_state_shares": {"O": 0.39, "Si": 0.0, "Hf": 0.57, "Tm": 0.03}, "threshold_shift_V": -1.154, "largest_force_left_eV_per_angstrom": 2.378, "dopants": {"Tm": {"effective_coordination_number": 5.72, "oxygen_bond_angstrom": 2.234, "share_of_its_oxygens_on_Si": 0.42, "share_of_its_oxygens_on_Hf": 0.64}}, "Si_O_Si_bridges": 41, "oxygens_on_one_Si": 14, "O_O_bonds": 0}, "structure_from_the_learned_potentials": {"cell_angstrom": [10.5, 10.5, 29.0], "elements": "O Si O O O O O O O O O O O Si Si Si O O Si Si O O O O Si Si O Si Si O Si O Si O O O O Si O Si Si O O O Si O O O O O Si O O O O O O O Si O Si O Si O O Si Si Si Si O O O Hf O O Hf Hf O O O O O O O O O O O O Hf O O O Hf O Hf O O O O O O Hf O Hf O O Hf Hf Hf O O Hf O O O Hf Hf O O O O Hf O Hf Hf O Hf O Hf O Hf O O Hf Hf O O O Hf O O O Hf O O O O O Tm Tm O Tm Tm O O Tm O O Tm Tm O O Tm", "tags": "01100111000100001100110111110001100100111000001010010110000111100011001111121122222111212221111211212221112211212222112211212122112221122211121211111111111111111111", "positions_angstrom": [[9.02, 7.674, 6.031], [8.916, 1.071, 11.522], [1.252, 6.212, 11.126], [6.569, 7.898, 8.641], [5.704, 0.952, 7.683], [6.309, 6.384, 18.932], [4.993, 7.98, 12.41], [2.808, 1.592, 9.835], [7.184, 9.766, 6.093], [5.627, 4.313, 5.465], [6.888, 3.154, 7.35], [0.15, 3.748, 12.513], [9.786, 10.264, 5.991], [10.114, 6.482, 6.369], [3.222, 9.884, 6.311], [6.782, 3.162, 5.722], [3.222, 4.523, 18.3], [3.632, 3.84, 14.324], [4.653, 4.762, 6.731], [9.652, 3.538, 6.006], [5.569, 6.178, 10.342], [1.72, 9.933, 10.132], [3.261, 10.345, 7.863], [8.976, 2.536, 10.813], [7.377, 4.404, 13.51], [1.814, 7.134, 9.895], [2.527, 0.65, 12.504], [0.262, 9.414, 10.597], [9.175, 4.836, 8.628], [6.327, 1.685, 5.231], [5.993, 0.391, 6.159], [6.73, 10.191, 9.679], [4.264, 4.118, 12.909], [0.166, 2.249, 5.864], [3.303, 5.57, 6.306], [8.122, 3.062, 14.002], [5.41, 5.811, 7.697], [2.508, 6.942, 6.723], [3.816, 5.635, 12.318], [6.185, 0.883, 10.591], [7.648, 8.898, 9.324], [2.224, 7.022, 8.316], [3.272, 8.268, 6.231], [9.987, 6.098, 7.961], [8.67, 9.215, 6.522], [1.891, 0.118, 5.69], [8.274, 8.155, 10.597], [4.352, 3.371, 7.567], [3.259, 7.563, 10.553], [10.084, 5.055, 5.559], [0.534, 0.724, 6.394], [9.827, 4.781, 10.122], [1.067, 7.062, 6.012], [3.758, 3.014, 11.817], [4.769, 0.587, 11.377], [8.748, 9.251, 8.143], [8.274, 3.358, 5.15], [9.363, 3.619, 7.589], [5.638, 2.512, 8.156], [5.917, 2.296, 9.756], [4.508, 6.871, 11.38], [2.476, 7.563, 18.734], [9.459, 3.912, 11.449], [4.597, 10.316, 5.591], [0.81, 0.624, 8.023], [6.348, 6.304, 8.897], [3.351, 1.509, 11.395], [9.224, 8.784, 16.392], [2.168, 0.381, 8.913], [7.698, 5.417, 8.892], [7.479, 5.517, 14.711], [8.307, 4.893, 12.157], [6.615, 5.968, 17.001], [3.549, 0.706, 19.298], [9.294, 9.628, 17.781], [2.066, 0.794, 23.418], [2.109, 9.672, 19.498], [9.764, 1.073, 12.882], [3.815, 7.192, 23.849], [3.815, 10.0, 23.79], [7.314, 10.001, 23.798], [7.317, 1.943, 23.848], [3.816, 4.75, 23.795], [7.292, 8.866, 20.153], [6.992, 3.511, 20.049], [10.317, 4.299, 15.525], [9.056, 4.797, 21.842], [7.997, 7.72, 16.18], [9.064, 7.518, 22.034], [9.065, 0.796, 23.42], [5.564, 10.045, 21.836], [2.279, 8.603, 14.075], [3.934, 8.907, 20.263], [4.623, 7.56, 18.826], [0.289, 8.913, 20.164], [2.066, 6.044, 23.422], [9.093, 2.395, 17.512], [0.95, 5.744, 17.86], [9.055, 10.045, 21.836], [9.694, 9.936, 15.352], [7.314, 4.752, 23.803], [5.565, 4.796, 21.841], [5.567, 0.795, 23.421], [0.979, 0.912, 19.104], [5.294, 4.594, 19.644], [5.15, 9.295, 18.002], [3.815, 1.94, 23.848], [0.316, 3.381, 22.322], [4.184, 0.32, 16.958], [2.485, 2.412, 18.929], [2.063, 4.792, 21.839], [7.756, 0.942, 19.614], [3.818, 8.63, 22.319], [2.066, 2.266, 22.03], [5.566, 7.517, 22.036], [2.063, 10.041, 21.835], [9.413, 6.106, 15.411], [10.228, 4.17, 17.933], [0.313, 10.0, 23.787], [0.316, 7.192, 23.848], [5.859, 1.249, 17.812], [0.773, 3.887, 19.742], [0.316, 8.629, 22.318], [4.716, 6.757, 16.913], [7.316, 3.386, 22.325], [8.923, 9.84, 19.78], [7.317, 7.194, 23.85], [3.816, 3.381, 22.322], [6.08, 4.13, 17.642], [7.274, 2.465, 18.334], [0.317, 1.941, 23.847], [9.064, 6.047, 23.425], [5.568, 2.268, 22.036], [8.62, 5.333, 17.284], [2.107, 5.583, 19.596], [5.567, 6.046, 23.426], [9.066, 2.269, 22.034], [0.314, 4.751, 23.793], [1.144, 2.932, 17.306], [10.097, 2.795, 14.183], [3.882, 3.245, 20.252], [2.066, 7.515, 22.032], [3.993, 6.092, 20.181], [7.315, 8.635, 22.322], [0.821, 1.504, 15.027], [10.163, 6.576, 13.593], [0.192, 8.866, 12.116], [2.217, 9.796, 17.292], [7.317, 0.932, 11.761], [9.648, 6.896, 11.508], [2.691, 4.082, 16.182], [5.896, 4.157, 12.954], [4.03, 9.654, 13.29], [1.862, 6.634, 13.322], [10.458, 7.684, 16.263], [2.133, 5.971, 15.258], [0.74, 10.183, 13.794], [9.623, 0.063, 10.446], [3.389, 2.145, 17.096], [5.657, 10.495, 19.732], [2.062, 7.561, 16.619], [4.517, 10.404, 15.114], [0.35, 7.998, 9.762], [0.233, 0.887, 17.046]]}, "structure_after_r2SCAN": {"cell_angstrom": [10.5, 10.5, 29.0], "elements": "O Si O O O O O O O O O O O Si Si Si O O Si Si O O O O Si Si O Si Si O Si O Si O O O O Si O Si Si O O O Si O O O O O Si O O O O O O O Si O Si O Si O O Si Si Si Si O O O Hf O O Hf Hf O O O O O O O O O O O O Hf O O O Hf O Hf O O O O O O Hf O Hf O O Hf Hf Hf O O Hf O O O Hf Hf O O O O Hf O Hf Hf O Hf O Hf O Hf O O Hf Hf O O O Hf O O O Hf O O O O O Tm Tm O Tm Tm O O Tm O O Tm Tm O O Tm", "tags": "01100111000100001100110111110001100100111000001010010110000111100011001111121122222111212221111211212221112211212222112211212122112221122211121211111111111111111111", "positions_angstrom": [[9.02, 7.674, 6.031], [8.952, 1.06, 11.556], [1.221, 6.174, 11.062], [6.569, 7.898, 8.641], [5.704, 0.952, 7.683], [6.965, 6.61, 18.416], [5.226, 8.044, 12.183], [2.831, 1.652, 9.723], [7.184, 9.766, 6.093], [5.627, 4.313, 5.465], [6.888, 3.154, 7.35], [0.083, 3.63, 12.556], [9.786, 10.264, 5.991], [10.114, 6.482, 6.369], [3.222, 9.884, 6.311], [6.782, 3.162, 5.722], [3.297, 4.61, 17.881], [3.678, 3.829, 14.104], [4.653, 4.762, 6.731], [9.652, 3.538, 6.006], [5.507, 6.112, 10.269], [1.739, 9.973, 10.156], [3.261, 10.345, 7.863], [8.946, 2.493, 10.789], [7.467, 4.549, 13.438], [1.792, 7.13, 9.879], [2.698, 0.835, 12.363], [0.291, 9.385, 10.598], [9.175, 4.836, 8.628], [6.327, 1.685, 5.231], [5.993, 0.391, 6.159], [6.814, 10.205, 9.641], [4.373, 4.224, 12.758], [0.166, 2.249, 5.864], [3.303, 5.57, 6.306], [8.057, 3.147, 13.937], [5.41, 5.811, 7.697], [2.508, 6.942, 6.723], [3.852, 5.749, 12.27], [6.298, 0.912, 10.536], [7.679, 8.872, 9.329], [2.224, 7.022, 8.316], [3.272, 8.268, 6.231], [9.987, 6.098, 7.961], [8.67, 9.215, 6.522], [1.891, 0.118, 5.69], [8.323, 8.131, 10.59], [4.352, 3.371, 7.567], [3.204, 7.618, 10.612], [10.084, 5.055, 5.559], [0.534, 0.724, 6.394], [9.876, 4.692, 10.077], [1.067, 7.062, 6.012], [3.947, 3.18, 11.559], [4.83, 0.652, 11.212], [8.748, 9.251, 8.143], [8.274, 3.358, 5.15], [9.363, 3.619, 7.589], [5.638, 2.512, 8.156], [6.031, 2.326, 9.724], [4.553, 6.919, 11.299], [3.081, 7.64, 18.221], [9.503, 3.85, 11.432], [4.597, 10.316, 5.591], [0.81, 0.624, 8.023], [6.348, 6.304, 8.897], [3.47, 1.677, 11.234], [9.931, 8.869, 16.162], [2.168, 0.381, 8.913], [7.698, 5.417, 8.892], [7.66, 5.67, 14.572], [8.388, 4.946, 12.059], [7.216, 6.108, 16.406], [4.173, 0.89, 18.893], [10.024, 9.81, 17.464], [2.907, 1.008, 22.937], [2.794, 9.784, 19.097], [9.812, 1.057, 12.894], [4.656, 7.406, 23.369], [4.656, 10.213, 23.31], [8.155, 10.215, 23.317], [8.158, 2.157, 23.368], [4.656, 4.964, 23.315], [8.105, 9.182, 19.696], [8.101, 3.821, 19.322], [10.902, 4.278, 15.144], [9.896, 5.01, 21.361], [8.797, 7.688, 16.078], [9.905, 7.732, 21.554], [9.905, 1.01, 22.94], [6.405, 10.258, 21.356], [2.694, 8.731, 13.849], [4.684, 9.035, 19.784], [5.254, 7.689, 18.32], [1.032, 9.031, 19.748], [2.906, 6.258, 22.942], [9.472, 2.388, 16.394], [0.876, 5.771, 17.898], [9.895, 10.259, 21.356], [10.152, 9.996, 15.05], [8.154, 4.966, 23.323], [6.405, 5.01, 21.36], [6.407, 1.009, 22.941], [1.539, 0.991, 18.912], [6.189, 4.819, 19.232], [5.677, 9.497, 17.513], [4.656, 2.154, 23.367], [1.157, 3.595, 21.842], [4.64, 0.572, 16.626], [2.998, 2.603, 18.738], [2.904, 5.006, 21.359], [8.444, 1.238, 18.886], [4.658, 8.844, 21.839], [2.907, 2.48, 21.55], [6.406, 7.731, 21.556], [2.904, 10.255, 21.354], [10.413, 6.141, 15.622], [10.4, 4.179, 18.294], [1.154, 10.214, 23.307], [1.157, 7.406, 23.367], [6.322, 1.51, 17.292], [1.371, 3.932, 19.749], [1.157, 8.843, 21.838], [5.235, 6.968, 16.385], [8.156, 3.6, 21.844], [9.702, 10.217, 19.357], [8.158, 7.408, 23.37], [4.657, 3.595, 21.841], [6.486, 4.312, 17.208], [7.834, 2.676, 17.517], [1.158, 2.155, 23.366], [9.905, 6.26, 22.945], [6.408, 2.482, 21.556], [9.01, 5.101, 16.954], [2.669, 5.761, 19.192], [6.407, 6.259, 22.945], [9.906, 2.483, 21.553], [1.155, 4.964, 23.313], [1.232, 3.049, 17.412], [10.014, 2.734, 14.373], [4.74, 3.452, 19.71], [2.906, 7.729, 21.552], [4.67, 6.156, 19.565], [8.156, 8.849, 21.842], [1.226, 1.688, 14.78], [10.364, 6.629, 13.638], [0.368, 8.802, 12.099], [2.776, 9.981, 16.944], [7.344, 0.884, 11.78], [9.622, 6.822, 11.611], [2.565, 4.0, 15.834], [5.98, 4.378, 12.844], [4.369, 9.824, 12.93], [1.963, 6.811, 13.109], [11.267, 7.942, 16.156], [2.086, 6.11, 15.122], [1.092, 10.37, 13.542], [9.646, 0.019, 10.499], [3.459, 2.202, 16.774], [6.378, 10.683, 19.215], [3.013, 7.884, 16.033], [4.824, 10.424, 14.809], [0.367, 8.019, 9.71], [0.936, 0.975, 16.769]]}, "notes_on_the_results": {"known_limit": "Where our DFT code holds a lanthanide's 4f shell in the core, it uses pslibrary's PAW files with an added f projector. That projector was set by agreement with VASP, so a repeat in VASP isn't wholly independent. "}, "run_times": ["melt and quench of 2 cells with the learned potential PET-MAD, 64 runs (164 atoms): 2,026 to 4,630 s each on 4 vCPUs (AMD EPYC, Intel Xeon).", "r²SCAN relaxation in our DFT code, 127 runs (164 atoms): 117 to 1,345 s each on 16 vCPUs (AMD EPYC, Intel Xeon).", "HSE06 single point in our DFT code, 4 runs (164 atoms): 503 to 930 s each on 16 vCPUs (AMD EPYC, Intel Xeon)."]}